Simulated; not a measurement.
{"formula": "Ra2PaAmO6", "space_group": "Fm-3m", "property": "magnetic ground state among collinear orders", "method": {"name": "r²SCAN", "program": "dft", "known_error": "On compounds of Ce, Yb and the actinides in our tests, it told rightly whether a magnet has a net moment or is an antiferromagnet in 29 of 41, and gave moments to 30 of 43 that have no magnetic order."}, "notes": ["The moments are spins alone, and a site's is that within a sphere whose radius is about 0.4 of its atom's shortest bond.", "The values with spin–orbit coupling rest on a further run, with no atom moved and the spins started along c. All the others leave it out.", "Nearly all the compounds of Am and Ra from which the hull is built are copies of like elements' compounds, so a missing competing phase is likelier than usual.", "Few compounds of Pa have been made, so a missing competing phase is likelier than usual.", "A partly filled 5f shell has several states in r²SCAN, and a calculation can end in one that is up to 0.1 eV per atom above the lowest, with another gap and another ranking of the magnetic orders. In our tests against measurement, r²SCAN bound trivalent americium too weakly, by about 0.8 eV for each Am atom, and tetravalent by 0.4. So it can make americium divalent where it really isn't.", "The moments on americium are the spins alone, without the orbital moment. In trivalent americium, the usual kind, the orbital moment cancels the spin, so americium may really have no moment.", "r²SCAN puts the filled 5f levels of americium too high and the empty ones too low, so the real gap may be much wider than r²SCAN's, as it was by 1.5 to 2 eV in our tests of three dioxides.", "With spin–orbit coupling a gap in r²SCAN is usually too narrow, so it needn't be nearer the real one than the gap without."], "caution": "Some of these results are doubtful; see the notes after them.", "structure": {"cell": {"a": 8.995}, "sites": [["Ra", "8c", 0.25, 0.25, 0.25], ["Pa", "4a", 0, 0, 0], ["Am", "4b", 0.5, 0.5, 0.5], ["O", "24e", 0.242, 0, 0]], "relaxed_in": "r²SCAN", "starting_structure": "a guess, made by putting other elements into another crystal's structure, with its cell estimated from like compounds, by learned potentials and a fit to DFT's volumes"}, "values": {"magnetic_order": "antiferromagnetic", "kind_of_order_is_decided_in_this_method": false, "net_moment_μB_per_formula_unit": 0.0, "site_moments_μB": {"Am": [5.35, -5.35]}, "with_spin_orbit": {"sizes_of_spin_moments_μB": {"Am": 5.15}}, "without_it_on_the_same_k_points": {"sizes_of_spin_moments_μB": {"Am": 5.35}}, "list_of_orders_from_another_structure_or_filling": [{"order": "the ground state's order (spins opposed in half of the Am–Am pairs at 6.36 Å)", "energy_meV_per_magnetic_atom": -217}, {"order": "spins opposed in 7/12 of the Am–Am pairs at 6.36 Å", "energy_meV_per_magnetic_atom": -217}, {"order": "spins opposed in 2/3 of the Am–Am pairs at 6.36 Å", "energy_meV_per_magnetic_atom": -177}, {"order": "parallel spins", "energy_meV_per_magnetic_atom": 0}]}, "ground_state": {"method": "r²SCAN", "program": "dft", "energy_above_hull_meV_per_atom": 0}, "notes_on_the_results": {"notes": ["By their coarse meshes of k-points, the list's energies can be several meV off.", "The magnetic order is undecided, since the lowest states are too close to rank with confidence. One of them has a net moment of 6.0 μB per formula unit, and the values are for another. Spins are opposed in half of the Am–Am pairs at 6.36 Å and in all at 8.99 Å. The spins form alternating (111) layers, 5.2 Å apart. With its spins parallel, the net moment is 6.00 μB per formula unit, which counts the spin outside the spheres too.", "This is the lowest state found from eight collinear starts. The list's distances and energies, per Am, are from rougher runs with fewer k-points, on the structure to which parallel spins first relaxed. With the two compared states relaxed and with the full k-points, this state lies 0.7 meV per Am below parallel spins. The gap depends on the order: in r²SCAN and on the same k-points, another state, with a net moment of 6.0 μB per formula unit, has a gap that is 0.14 eV narrower. In the list, the state at 0 is a metal.", "Parallel spins gain 233 meV per Am on leaving the crystal's symmetry, under which the electrons share a degenerate level's orbitals equally. That comes from filling some of those orbitals rather than others, together with the distortion, and mostly from the filling if the atoms hardly move. The comparison of the orders allows for it.", "Spin–orbit coupling, which the search of orders leaves out, splits an f shell's levels by itself, so the real crystal may gain nothing by distorting.", "In its magnetic order, a distortion strains the crystal by up to 0.7% and shifts atoms by up to 0.05 Å, which is averaged out in the structure that is given.", "The list is from before parallel spins gained 233 meV per Am, so its differences hold much of that gain, and aren't couplings of the spins."]}}